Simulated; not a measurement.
{"formula": "BiPdSbO6", "space_group": "P312", "property": "lattice thermal conductivity", "of": {"temperature_K": 300}, "method": {"name": "the phonons' Boltzmann equation with three-phonon, four-phonon and isotope scattering, and wave-like tunnelling between branches, on forces from r²SCAN", "program": "The DFT code, phono3py 4.13 and FourPhonon 1.3, with our own scripts for the force constants", "known_error": "In our test of r²SCAN near 300 K on 44 crystals that are bonded in three dimensions, it lay typically 13% above single crystals' measured values and 50% above polycrystals', and one in ten was off by a factor of 2."}, "notes": ["The crystal is taken as perfectly ordered, and any mixing of its elements on one kind of site, as in a solid solution, would usually lower the conductivity, and greatly if their masses differ widely.", "The conductivity is a mean over directions, for the perfect lattice as it is at 0 K, whether or not that survives to this temperature.", "The force constants were fitted to the forces in 158 randomly displaced supercells, with Born charges found by perturbation theory with r²SCAN.", "The strongest bonds set the cubic forces' share, which says little of a loosely held atom.", "The carriers' medians are weighted by the heat that each mode carries, and that of the free path needn't be the product of the other two. These medians follow whichever modes still carry the heat, so more scattering can raise them.", "Branches are counted from the lowest at each wavevector.", "The phonons' mesh has 1,331 wavevectors, and a listed mode's share of the heat is that of all its equivalent wavevectors together. The modes nearest Γ also stand for the longer waves that the mesh misses, so their shares, and those of the lowest frequencies, depend on the mesh.", "Tunnelling between branches is in the conductivity, and is left out of the shares of the heat and of the medians.", "Wavevectors q are in the reciprocal axes of the conventional cell.", "The vibrations are calculated without spin–orbit coupling, which can shift them with such heavy atoms.", "The remaining notes are on the crystal's structure and ground state.", "In our tests on compounds of Rh, Ir, Pd, Pt or Au with oxygen or a halogen, the gap in r²SCAN was typically 30 to 50% narrower than HSE06's, which may itself be too wide.", "With spin–orbit coupling a gap in r²SCAN is usually too narrow, so it needn't be nearer the real one than the gap without."], "structure": {"cell": {"a": 5.238, "c": 4.995}, "sites": [["Bi", "1a", 0, 0, 0], ["Pd", "1d", "1/3", "2/3", 0.5], ["Sb", "1f", "2/3", "1/3", 0.5], ["O", "6l", -0.001, 0.364, 0.2809]], "relaxed_in": "r²SCAN", "starting_structure": "a calculated one, made by putting other elements into a structure from the Materials Project or the Crystallography Open Database and relaxing it with the learned potential PET-OMat"}, "values": {"conductivity_W_per_m_K": 7.1, "conductivity_by_axis_W_per_m_K": {"a": 7.7, "b": 7.7, "c": 5.9}, "isotopically_pure_conductivity_W_per_m_K": 7.1, "conductivity_in_100_nm_grains_W_per_m_K": 5.0, "conductivity_by_axis_within_one_100_nm_grain_W_per_m_K": {"a": 5.5, "b": 5.5, "c": 4.2}, "frequency_below_which_heat_is_carried_in_100_nm_grains_cm-1": {"50%": 84, "90%": 264}, "percent_of_heat_by_the_lowest_three_branches_in_100_nm_grains": 54, "lattice_thermal_diffusivity_mm2_per_s": 3.0, "isochoric_heat_capacity_MJ_per_m3_K": 2.39, "heat_carriers": {"median_free_path_nm": 27, "median_speed_km_per_s": 2.3, "median_lifetime_ps": 13, "percent_of_heat_capacity_that_carries_half_the_heat": 2.2}, "frequency_below_which_heat_is_carried_cm-1": {"50%": 66, "90%": 229}, "percent_of_heat_by_frequency_cm-1": {"0 to 50": 34, "50 to 100": 34, "100 to 150": 12, "150 to 200": 7, "200 to 250": 4, "250 to 300": 5, "over 300": 4}, "percent_of_heat_by_branch": {"1": 25, "2": 19, "3": 22, "4": 5, "5": 3, "6": 7, "7 to 27": 19}, "modes_that_carry_the_most_heat": [{"branch": 3, "at": "q = (1/11, 0, 0)", "equivalent_wavevectors": 6, "frequency_cm-1": 40, "speed_km_per_s": 5.8, "lifetime_ps": 37, "percent_of_heat": 5.2}, {"branch": 1, "at": "q = (1/11, 0, 1/11)", "equivalent_wavevectors": 12, "frequency_cm-1": 23, "speed_km_per_s": 2.6, "lifetime_ps": 94, "percent_of_heat": 4.4}, {"branch": 3, "at": "q = (1/11, 0, 1/11)", "equivalent_wavevectors": 12, "frequency_cm-1": 49, "speed_km_per_s": 5.1, "lifetime_ps": 19, "percent_of_heat": 3.5}, {"branch": 2, "at": "q = (1/11, 0, 1/11)", "equivalent_wavevectors": 12, "frequency_cm-1": 27, "speed_km_per_s": 3.0, "lifetime_ps": 31, "percent_of_heat": 2.0}, {"branch": 3, "at": "q = (1/11, 1/11, 0)", "equivalent_wavevectors": 6, "frequency_cm-1": 66, "speed_km_per_s": 5.0, "lifetime_ps": 23, "percent_of_heat": 1.7}, {"branch": 1, "at": "q = (1/11, 0, 0)", "equivalent_wavevectors": 6, "frequency_cm-1": 17, "speed_km_per_s": 2.4, "lifetime_ps": 69, "percent_of_heat": 1.7}, {"branch": 3, "at": "q = (1/11, 0, 2/11)", "equivalent_wavevectors": 12, "frequency_cm-1": 67, "speed_km_per_s": 4.1, "lifetime_ps": 15, "percent_of_heat": 1.4}, {"branch": 3, "at": "q = (0, 0, 1/11)", "equivalent_wavevectors": 2, "frequency_cm-1": 28, "speed_km_per_s": 4.6, "lifetime_ps": 49, "percent_of_heat": 1.4}], "heat_capacity_weighted_anharmonic_linewidth_percent_of_frequency": 1.0, "cubic_forces_at_classical_thermal_displacements_percent_of_harmonic": 14, "four_phonon_percent_of_heat_carrying_phonons_scattering": 7, "tunnelling_percent_of_conductivity": 3}, "ground_state": {"method": "r²SCAN", "program": "dft", "energy_above_hull_meV_per_atom": 0, "magnetic_order": "none"}, "notes_on_the_results": {"notes": ["The conductivity would be 8% higher without four-phonon scattering, and unchanged in the relaxation-time approximation.", "Our own correction for the longest sound waves, which phono3py's mesh samples poorly, gives 9% of the conductivity.", "The grains' walls are taken to scatter every phonon. The conductivity in grains includes 0.20 W/(m K) of tunnelling, which was calculated again with the walls' scattering added to the modes' widths. The values by axis within one grain include tunnelling.", "By the fitted force constants, the lowest optical mode at Γ is 101 cm⁻¹, moving the atoms mostly along c, with 55% of its kinetic energy on Bi, 23% on O and 20% on Pd; and the lowest mode of the waves that double the cell, at L, is 48 cm⁻¹, moving the atoms mostly perpendicular to c, with 50% of its kinetic energy on Bi, 22% on Sb, 15% on O and 14% on Pd. A mode can be low because its atoms are heavy, so these shares needn't show which atom is held most loosely.", "A separate calculation of its harmonic spectrum, by frozen waves, found no imaginary mode at its own wavevectors."]}, "run_times": {"this_property": ["Drawing of randomly displaced supercells: 2 s on 4 vCPUs (AMD EPYC).", "r²SCAN single point, 98 runs: from 10 s (45 atoms, 12 k-points) to 28 s (45 atoms, 36 k-points) on 16 vCPUs (AMD EPYC), summing to 23 min.", "r²SCAN single point, 64 runs: from 16 s (27 atoms, 16 k-points) to 39 s (36 atoms, 16 k-points) on 4 vCPUs (AMD EPYC), summing to 30 min.", "r²SCAN DFPT permittivity and Born charges with their ground state (9 atoms, 150 k-points, further k-points of its own for the field's response): 19 s on 16 vCPUs (AMD EPYC).", "phono3py and FourPhonon, phonon Boltzmann transport with three-phonon scattering and randomly sampled four-phonon processes, after a fit of force constants to given forces (9 atoms, 1,331 three-phonon q-points): 4.2 min on 16 vCPUs (AMD EPYC).", "Together these used 9.2 vCPU-hours."]}}